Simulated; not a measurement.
{"formula": "KMnFe2Br8", "space_group": "P1", "property": "refractive index and optical absorption", "method": {"name": "r²SCAN+U+rVV10 by independent particles, moved to HSE06's gap, without excitons, local fields, phonons or spin–orbit coupling", "program": "dft", "known_error": "We have no test on magnets, and in our tests on 54 other crystals with direct gaps over 1.2 eV, it missed the refractive index measured below the gap by 3% on average."}, "notes": ["In a magnet one shift for all transitions is crude, and those within an ion's own shell, which colour many such crystals, are missing.", "The onsets share the error of HSE06's gap. In our tests on 44 magnetic insulators of 3d metals, HSE06 missed the measured gap, mostly an edge of absorption, by 0.7 eV on average, and was usually too wide.", "Coordinates of k are in the reciprocal axes of the conventional cell.", "The remaining notes are on the crystal's structure and ground state.", "In our tests on five chlorides and bromides, the gap in r²SCAN with a U was up to 1.5 eV too narrow.", "r²SCAN+U+rVV10 can choose the wrong magnetic order, or give one to a crystal that really has none.", "With a U, an order of the d orbitals can distort a crystal far more than it really does."], "caution": "Some of these results are doubtful; see the notes after them.", "structure": {"cell": {"a": 6.505, "b": 6.53, "c": 9.369, "alpha": 84.19, "beta": 84.79, "gamma": 70.69}, "sites": [["K", "1a", 0, 0, 0], ["Mn", "1a", 0.0392, 0.9655, 0.4781], ["Fe", "1a", 0.4007, 0.328, 0.272], ["Fe", "1a", 0.6421, 0.5665, 0.7108], ["Br", "1a", 0.2539, 0.6953, 0.7103], ["Br", "1a", 0.275, 0.2051, 0.5088], ["Br", "1a", 0.2872, 0.7352, 0.2768], ["Br", "1a", 0.3719, 0.2361, 0.0354], ["Br", "1a", 0.7481, 0.6292, 0.9281], ["Br", "1a", 0.7536, 0.1816, 0.6985], ["Br", "1a", 0.7801, 0.715, 0.4984], ["Br", "1a", 0.8063, 0.2458, 0.288]], "relaxed_in": "r²SCAN+U+rVV10 (U = 1.7 eV on Mn and 2.5 eV on Fe)", "starting_structure": "a calculated one from the Alexandria database"}, "values": {"refractive_index_at_long_wavelengths": 1.94, "electronic_permittivity": 3.78, "refractive_index_at_589_nm": 2.12, "refractive_index_at_589_nm_by_polarisation": {"at 25° from c": 2.06, "at 52° from a": 2.12, "at 37° from b": 2.19}, "birefringence_at_long_wavelengths": 0.034, "birefringence_at_589_nm": 0.134, "abbe_number": null, "onset_of_direct_absorption_at_1_per_μm_eV": 1.72, "onset_above_band_gap_eV": 0.24, "onset_of_direct_absorption_at_10_per_μm_eV": 2.49, "direct_absorption_at_589_nm_per_μm": 0.036, "efficiency_of_an_ideal_solar_cell_0.5_μm_thick_by_direct_absorption_percent": 21.2}, "ground_state": {"method": "r²SCAN+U+rVV10", "program": "dft", "energy_above_hull_meV_per_atom": 69, "magnetic_order": "ferrimagnetic", "kind_of_order_is_decided_in_this_method": false}, "notes_on_the_results": {"notes": ["Every transition is moved up by 0.57 eV, which makes the least direct gap 1.49 eV, as in HSE06. That is also its band gap, to within 0.02 eV.", "The transition across r²SCAN+U+rVV10's least direct gap, at the zone-boundary point k = (0, 0.5, 0.5), is forbidden or nearly so: its Kane energy 2|p|²/m is under 0.01 eV. No transition at that point up to 3.0 eV higher has a mean Kane energy of 1 eV.", "The polarisations' onsets lie close together: their spread, from where one reaches 1 per μm to where all do, is 0.08 eV.", "Up to 8 eV, the mean ε₂, smoothed by 0.1 eV, has peaks of 0.38 at 1.8 eV, 1.3 at 2.5 eV and 1.6 at 3.4 eV.", "Light of 589 nm lies above the direct gap, so the index there is the real part of a complex one, which we haven't tested and which can change fast with the wavelength. The mean index rises by 0.0070 from 656 to 486 nm, for an Abbe number of 161.7, which doesn't count, since the crystal absorbs at or near those wavelengths.", "Sunlight (AM1.5G) offers 29.6 mA/cm² above the band gap of 1.48 eV, of which a film 500 nm thick on a mirror, with no reflection at its front, absorbs 19.6. With only the radiative loss of a perfect absorber with that gap, a film's efficiency would be 21.2%.", "The remaining notes are on the crystal's structure and ground state.", "The crystal's relaxation began in space group C2/m with 12 atoms in the primitive cell, and didn't keep that symmetry.", "The magnetic order is undecided, since the lowest states are too close to rank with confidence."]}, "run_times": {"this_property": ["HSE06 single point with band energies (12 atoms, 24 k-points, bands at 5 k-points, spin-polarised): 1.9 min on 16 vCPUs (Intel Xeon).", "r²SCAN+U+rVV10 single point with independent-particle optics (12 atoms, 100 k-points, 50-point k-mesh for the optics, 139 bands, k·p interpolation between the k-points, spin-polarised): 45 s on 16 vCPUs (AMD EPYC).", "r²SCAN+U+rVV10 single point with independent-particle optics (12 atoms, 100 k-points, 1 k-point for the optics, 35 empty bands, spin-polarised): 3.9 min on 16 vCPUs (Intel Xeon).", "Together these used 1.8 vCPU-hours."]}}